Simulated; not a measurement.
{"formula": "NpBr3", "space_group": "Cmcm", "property": "electric field gradients and quadrupole couplings", "method": {"name": "r²SCAN+rVV10", "program": "dft", "known_error": "In our tests on 74 crystals, none a known magnet or with a U, 83 quadrupole couplings lay typically 10% from the measured ones, but small ones can be far off, and in four salts with nearly degenerate d orbitals Fe's Mössbauer splittings were mostly 1.6 to 3 times too large."}, "notes": ["The gradients are for atoms at rest. Vzz is the tensor's principal value of largest size. A coupling is the size of eQVzz/h, for the isotope's tabulated quadrupole moment Q (Stone, IAEA, INDC(NDS)-0833, 2021). A site's number counts its element's sites in the structure's order.", "Spin–orbit coupling is left out, which can move the gradients at and beside Np. In our tests it moved some heavy elements' by next to nothing, and Bi's in Bi₂Se₃ by over half.", "The remaining notes are on the crystal's structure and ground state.", "A partly filled 5f shell has several states in r²SCAN, and a calculation can end in one that is up to 0.1 eV per atom above the lowest, with another gap and another ranking of the magnetic orders.", "The ground state's moments on neptunium are the spins alone, without the orbital moments that spin–orbit coupling brings. The real moments on neptunium, and their order, may be quite different, or they may vanish.", "r²SCAN puts the filled 5f levels of neptunium too high and the empty ones too low, so the real gap may be much wider than r²SCAN's, as it was by 1.5 to 2 eV in our tests of three dioxides.", "With spin–orbit coupling a gap in r²SCAN+rVV10 is usually too narrow, so it needn't be nearer the real one than the gap without.", "r²SCAN+rVV10 can choose the wrong magnetic order, or give one to a crystal that really has none."], "caution": "The crystal's structure or ground state is in some doubt; see the notes after the results.", "structure": {"cell": {"a": 4.128, "b": 12.625, "c": 9.15}, "sites": [["Np", "4c", 0, 0.2415, 0.25], ["Br", "4c", 0, 0.5786, 0.25], ["Br", "8f", 0, 0.1449, 0.565]], "relaxed_in": "r²SCAN+rVV10", "starting_structure": "a calculated one from the Materials Project"}, "values": {"sites": {"Np": {"Vzz_1e21_V_per_m2": null}, "Br1": {"Vzz_1e21_V_per_m2": -13.3, "asymmetry": 0.2, "Vzz_axis": "along c", "isotope": "79Br", "quadrupole_coupling_size_MHz": 99.2, "highest_NQR_line_MHz": 49.9}, "Br2": {"Vzz_1e21_V_per_m2": -7.56, "asymmetry": 0.47, "isotope": "79Br", "quadrupole_coupling_size_MHz": 56.5, "highest_NQR_line_MHz": 29.3}}}, "ground_state": {"method": "r²SCAN+rVV10", "program": "dft", "energy_above_hull_meV_per_atom": 8, "magnetic_order": "antiferromagnetic"}, "notes_on_the_results": {"notes": ["In 10²¹ V/m², Vzz comes out as −15.4 (asymmetry 0.35) at Np. That isn't given as a value, since the f shell may be partly filled, and this calculation can't be relied on for which of its orbitals are filled.", "By Löwdin's projections, Br1's p orbital along the axis of Vzz holds 1.85 electrons, and the two across it 1.73 each on average; Br2's p orbital along the axis of Vzz holds 1.82 electrons, and the two across it 1.74 each on average. These counts move charge from anions to cations, so they compare only between sites with like neighbours, and to about 0.03 electron. In our tests an imbalance of under 0.2 electron followed the gradient poorly.", "The gradients are those of the magnetic state, whose order, uneven filling of the orbitals or slight distortion can give a site a gradient or an asymmetry that the structure's symmetry forbids. Where it makes a site's atoms differ, the largest is given. Vzz runs from −7.56 to −7.32 at Br2. An NQR line leaves out the hyperfine field of that order, which would split it.", "The remaining notes are on the crystal's structure and ground state.", "The crystal lies 8 meV per atom above another structure of this formula, a measured one (COD 1536873) in space group P6_3/m.", "In its magnetic order, a distortion shifts atoms by up to 0.02 Å, which is averaged out in the structure that is given."]}, "run_times": {"this_property": ["r²SCAN+rVV10 single point with electric field gradients (16 atoms, 80 k-points, spin-polarised): 80 s on 16 vCPUs (AMD EPYC).", "r²SCAN+rVV10 single point (16 atoms, 80 k-points, spin-polarised): 65 s on 16 vCPUs (AMD EPYC).", "Together these used 39 vCPU-minutes."]}}